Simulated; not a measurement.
{"property": "adsorption energy", "adsorbate": "PH3", "adsorbate_name": "phosphine", "adsorbate_formula": "H3P", "surface": "bare monoclinic HfO₂(001)", "series": ["Adsorption of the hydrides of Si, P, S and Cl on bare monoclinic HfO₂(001), changing the element", "Adsorption of the hydrides of group 15 on bare monoclinic HfO₂(001), changing the element", "Adsorption of PH3 on bare HfO₂, changing its form and face", "Adsorption of PH3 on monoclinic HfO₂(001), changing how the surface is ended"], "definition": "The energy of the slab with one adsorbate, less those of the relaxed clean slab and the free adsorbate, so that a negative one means binding. It has no zero-point, thermal or spin–orbit term.", "method": "Plane-wave PAW DFT, with a dipole correction and Gaussian smearing of 0.01 eV, extrapolated to none. r²SCAN+rVV10 relaxed the slabs at a cutoff of 570 eV with the Γ point. rev-vdW-DF2, RPBE-D3, HSE06-D3 and ωB97M-V are self-consistent single points on those structures, at 510 eV (570 for ωB97M-V). D3 is the dftd3 library's, with zero damping for RPBE and Becke–Johnson damping for HSE06. The free adsorbate is in a box, at Γ. The DFT code's cutoffs are the middle of a smooth edge, and its single points have its search for lower electronic states. The slab's runs have no spin, and that with the adsorbate was tested for a magnetic state.", "slab": "The slab was cut from the bulk crystal, with 4 trilayers, of which the lowest is held. Its back is bare and relaxed. Its cell has 64 O and 32 Hf, and one adsorbate on one side, which is 0.95 per nm².", "search": "The learned potential PET-MAD with D3 proposed poses from 80 starts and 48 further moves. DFT took a few steps in 10 trials, and went on to relax 5. The search was for the whole molecule, and didn't look for its reactions, whose products may lie much lower. Starts were put in contact, so a barrier may lie between the gas and a structure here.", "known_errors": "Against 25 measured energies of small molecules on bare MgO, TiO₂ and ZnO, r²SCAN+rVV10 passed our check. It missed them by 0.12 eV on average (20% of their mean), always binding too strongly, and changes between like cases by 0.08 eV (23%). The other methods' errors in the energies were 9% in rev-vdW-DF2, 17% in RPBE-D3, 24% in HSE06-D3 and 19% in ωB97M-V. None of those adsorbates had P, so this case counts as unchecked. In 76 adsorptions of molecules on silicon and, less often, its oxide and nitride, mostly weak ones, the mean differences from our values corrected to CCSD(T) were 8% (0.05 eV) for r²SCAN+rVV10, 10% for rev-vdW-DF2, 12% for ωB97M-V, 15% for RPBE-D3 and 17% for HSE06-D3. In 70 random cases, two searches that were at least as thorough as this one differed by over 0.05 eV in five (by up to 1.2 eV, or about 50%), and in a sixth only one of them found a minimum with the molecule whole. So a lower structure is missed in a few per cent or more. In 25 cases, 1.3 to 2 times the area moved the energy by 0.02 eV on average (1%), and 0.19 at most. In 27 cases on nine crystalline faces, a slab half as thick again moved it by 0.01 eV on average (1%) and 0.08 at most, but on rutile TiO₂(110) the thickness moved it by up to 0.3 eV (12%).", "notes": ["The energies here count from a higher, metastable form."], "adsorption_energy_eV": {"r²SCAN+rVV10": -0.96, "rev-vdW-DF2": -0.82, "RPBE-D3": -0.73, "HSE06-D3": -1.02, "ωB97M-V": -0.93}, "agreement": "The 5 functionals agree on the sign. They span 0.29 eV, or 30% of r²SCAN+rVV10's value.", "log10_of_the_desorption_rate_per_s": {"about": "Only an estimate, which takes the binding energy for the barrier. Its prefactor of 1e15 per second is assumed, and could be off by two or three powers of ten. Each 0.1 eV of error in the energy is about another, and r²SCAN+rVV10 mostly binds too strongly, so the true rate is probably higher, and may lie outside the range. A reaction may come first.", "150 °C": {"r²SCAN+rVV10": 4, "range_over_the_functionals": [3, 6]}, "300 °C": {"r²SCAN+rVV10": 7, "range_over_the_functionals": [6, 9]}}, "in_r²SCAN+rVV10": {"geometry": {"about": "A bond here is a distance within 0.4 Å of the sum of two covalent radii, or 0.3 Å with H.", "binding": "Its P is bonded to 1 Hf of the surface.", "bonds_to_the_surface": {"adsorbate P (which had bonds to 3 H) to surface Hf (which had bonds to 5 O)": {"ang": [2.83], "bond_index_ICOBI": [0.39]}}, "height_of_its_lowest_P_over_the_outermost_O_ang": 1.7, "its_most_changed_bonds_free_and_adsorbed_ang": {"P–H": [[1.419, 1.403], [1.419, 1.409], [1.419, 1.413]]}, "angles_free_and_adsorbed_deg": {"at its bonded P": [[92.8, 92.8, 92.8], [97.5, 99.2, 100.5]]}, "largest_move_in_the_slab_but_for_H_ang": {"O": 0.13}, "shortest_distance_to_its_periodic_images_ang": 8.23}, "parts_of_the_energy_eV": {"straining_the_slab": 0.12, "straining_the_adsorbate": 0.07, "joining_the_two_in_those_shapes": -1.15}, "rVV10's_term_within_the_whole_eV": -0.2, "bader_charges_e": {"net_on_the_adsorbate's_atoms": 0.08, "at_its_closest_bonds_before_and_after": {"adsorbate P (which had bonds to 3 H)": [1.52, 1.57], "surface Hf (which had bonds to 5 O)": [2.65, 2.63]}}, "dipole_of_the_free_adsorbate_debye": 0.64, "shift_of_the_vacuum_level_on_adsorption_eV": -0.69, "vibrations": {"about": "Harmonic and unscaled. The slab is fixed but for atoms bonded to the adsorbate (unless 6.5 or more times as heavy as their partner), so some modes are partly the slab's. The zero-point change is with all of it fixed. The adsorbed list has only modes with over 12% of their kinetic energy on the adsorbate. Modes against the surface are rough, and those under 100 cm⁻¹ aren't listed.", "free_per_cm": [2404, 2403, 2392, 1132, 1132, 1000], "adsorbed_per_cm": [2501, 2459, 2427, 1109, 1093, 974, 431, 353, 217, 210, 197, 177, 139], "change_of_zero_point_energy_on_adsorption_eV": 0.09}, "other_relaxed_structures": [{"binding": "Its P is near enough to the surface's Hf for a long or partial bond.", "closest_bonds": ["adsorbate P (which had bonds to 3 H) to surface Hf (which had bonds to 5 O), 3.37 Å"], "energy_from_the_same_zero_eV": -0.39}], "structure": {"about": "In Å, from the slab's nearest atom, with z along the outward normal.", "cell_ang": [[10.179, 0.0, 0.0], [0.0, 10.368, 0.0], [0.0, 0.0, 27.0]], "adsorbate": ["P 0.57 2.57 1.55", "H 1.01 3.54 2.48", "H -0.68 2.30 2.15", "H 1.31 1.47 2.01"], "nearest_atoms_of_the_slab": ["O 0.00 0.00 0.00", "Hf 1.23 3.89 -0.87", "O -2.35 2.66 -0.28", "O 2.89 2.67 -0.33", "O 0.02 5.24 -0.02", "Hf -1.14 1.31 -1.12", "O 0.45 2.38 -2.03", "Hf 1.24 -1.26 -0.92", "O 2.50 0.02 -1.67", "Hf 4.00 1.26 -1.15"]}}, "orbital_levels_from_the_vacuum_eV": {"about": "A thin slab's edges differ from a thick crystal's, and may be those of either face. An empty level within 1.2 eV of the vacuum is left out.", "r²SCAN+rVV10": {"clean_slab_over_the_whole_zone": {"highest_filled": -7.39, "lowest_empty": -3.16}, "free_adsorbate": {"highest_filled": -6.95}, "with_the_adsorbate_on_the_mesh": {"highest_filled": -6.71, "lowest_empty": -2.46, "shares_of_those_on_the_adsorbate": [0.0, 0.03]}}, "HSE06": {"clean_slab_over_the_whole_zone": {"highest_filled": -8.09, "lowest_empty": -2.76}, "free_adsorbate": {"highest_filled": -7.51}, "with_the_adsorbate_on_the_mesh": {"highest_filled": -7.41, "lowest_empty": -2.07, "shares_of_those_on_the_adsorbate": [0.01, 0.07]}}}, "runs_below": "They are those on the slab with its adsorbate, and any that ran out of memory. The references' had like inputs, and are left out with their warnings. The first steps were stopped after six on purpose, which the DFT code can call a failure.", "run_times": ["search for poses with the learned potential PET-MAD-S 1.6.0 and D3 (100 atoms): 750 s on 16 vCPUs (AMD EPYC).", "r²SCAN+rVV10 first steps from several poses in the DFT code, 3 runs (100 atoms): 211 to 330 s each on 8 vCPUs (AMD EPYC).", "r²SCAN+rVV10 relaxation, 5 runs (100 atoms): 84 to 232 s each on 8 vCPUs (AMD EPYC, Intel Xeon).", "r²SCAN+rVV10 forces at displaced structures, for vibrations, in the DFT code (100 atoms): 765 s on 8 vCPUs (AMD EPYC).", "r²SCAN+rVV10 single point, 2 runs (100 atoms): 140 to 271 s each on 8 vCPUs (AMD EPYC).", "rev-vdW-DF2 and RPBE single points (100 atoms): 35 s on 8 vCPUs (AMD EPYC).", "HSE06 single point (100 atoms): 20 s on one H200.", "ωB97M-V single point (100 atoms): 27 s on one H200."]}